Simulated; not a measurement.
{"step": "SiCl2F2* → SiClF2* + Cl*", "face": "C54-TiSi₂(111)", "about": "Part of a network of reactions for the thermal atomic layer deposition of TiSi2 on itself. The slab was cut from the crystal at rev-vdW-DF2's lattice (a = 4.805, b = 8.267, c = 8.541 Å), and is 6.9 Å thick, with its lowest 42% of atoms held and Si outermost. In rev-vdW-DF2 it had the lowest surface energy of 26 endings of 9 low-index faces that aren't polar, each in its smallest cell, at chemical potentials midway between those of the film's equilibria with its two neighbouring solids. In rev-vdW-DF2's tests of this slab with Cl, CO and an adatom, a finer k-mesh than the energies' moved an energy of adsorption by up to 0.01 eV (1.1%), a wider cell (where the site was the same) by 0.006 eV (0.5%), and more held layers by 0.04 eV (3.5%), where the percentages are of those energies' mean size. The film is taken to be this form of the crystal, though it may grow in another, or be amorphous.", "method": "Plane-wave PAW DFT in our DFT code. rev-vdW-DF2 made the structures and vibrations, from starts that learned potentials proposed, and r²SCAN+rVV10, optB88-vdW and RPBE are single points on those structures. optB88-vdW is close kin to rev-vdW-DF2, so their agreement shows little, and RPBE has no dispersion, so it binds large fragments too weakly. A star marks what is adsorbed. Each fragment is alone in its cell on a clean face, where a film that grows is crowded and rough. Energies are electronic, with no zero-point energy unless they say so. The slab is Ti24Si48, with its lowest 30 atoms held, in a cell of 1.36 nm² by 25 Å, with a dipole correction. Its k-mesh is 2×2 shifted for structures and 3×3 for energies, which are extrapolated from a Gaussian smearing of 0.2 eV. Each energy had a search for lower electronic states. rev-vdW-DF2's also tested for a magnet, and the other methods have spin only where it found one. Wavenumbers are with the slab held still, so by the reduced mass the stretch of a bond to one of its atoms is too low, by up to about half where that atom is much the lighter. Reactants and products are each at their lowest found, and apart, from runs that aren't among those timed here. For a metal complex that any cycle doses, a whole silane, H2, O2, O3 and N2O, that is only among the forms in which it lands from the gas. Free molecules and solids were relaxed in rev-vdW-DF2 too, in cells and meshes of their own, and each method has one cutoff for them and the slab. Atoms count as bonded within 1.22 times the sum of their covalent radii plus 0.1 Å, and hollows of different stacking aren't told apart.", "search": "The learned potential PET-MAD began 18 scans and 40 guesses with the bonds half made, and refined the lowest, which it also tried at 24 other places. Another learned potential climbed from 32 copies of the lowest tops. DFT tried 4 of the lowest paths, and a lower one may exist. Moves between sites and conformers are taken to be faster than the step. One calculator jumped between all these structures, which is the likely cause of any warning on its trajectory's energy.", "known_errors": ["Against 15 barriers of small molecules on Ru, Rh, Ir and NiAl, derived from measurements (three are those of functionals that match molecular beams, one of them RPBE), the mean absolute error was 0.41 eV (46% of the mean size) in rev-vdW-DF2, 0.50 (55%) in r²SCAN+rVV10, 0.35 (39%) in optB88-vdW and 0.16 (18%) in RPBE. On average rev-vdW-DF2 put the 7 from the gas 0.56 eV (77%) too low, the 5 splittings on the surface 0.29 eV (31%) too low and the 3 recombinations 0.28 eV (22%) too high. In rev-vdW-DF2, 29 differences between them of over 0.2 eV (0.87 on average) were 58% off, and 86% had the right sign. So rev-vdW-DF2 missed our pass mark (0.2 eV and 25%, with differences under 50% off and 85% right in sign). RPBE met it. Trends between faces are barely tested. No measured case had a halogen, a precursor or a large ligand, or was on Mo or a silicide.", "A random 162 steps were searched again on PET-MAD alone, about three times as hard and from another seed. In rev-vdW-DF2 its top was over 0.1 eV lower (about 14% of a typical barrier) in 24, and that much higher in 11. Only 10 of the lower ones were converged saddles that lead to the products, and those were at most 0.5 eV lower.", "As a test of the program alone, VASP made r²SCAN+rVV10 single points on the same structures for 1099 steps of smaller fragments without spin. Its barriers differed from our DFT code's by a mean 0.004 eV (0.6% of their mean size), and by at most 0.03."], "outcome": "The top is a saddle that was converged on DFT's forces, with a negative curvature along its mode. DFT relaxations from its two sides gave the structures before and after it. Those could stop at 0.05 eV/Å, so either may be a shelf and no true minimum.", "top_above_the_reactants_eV": {"rev-vdW-DF2": 0.6, "r²SCAN+rVV10": 0.72, "optB88-vdW": 0.65, "RPBE": 0.87, "range": "0.27 eV, 38% of their mean size (0.12 eV without RPBE)"}, "top_above_the_free_molecule_eV": {"rev-vdW-DF2": 0.29, "r²SCAN+rVV10": 0.39, "optB88-vdW": 0.24, "RPBE": 1.04, "range": "0.80 eV, 163% of their mean size (0.15 eV without RPBE)", "signs": "agree"}, "reaction_energy_eV": {"rev-vdW-DF2": -0.55, "r²SCAN+rVV10": -0.44, "optB88-vdW": -0.47, "RPBE": -0.15, "range": "0.40 eV, 99% of their mean size (0.11 eV without RPBE)", "signs": "agree"}, "rates": {"about": "By transition-state theory, at kT/h over the highest in free energy of the top and the two sides, with no tunnelling, diffusion or count of equivalent paths. Where two fragments meet, a constant is per site, and is to be multiplied by both coverages. The adsorbate's atoms vibrate harmonically on a rigid slab, with imaginary modes and those under 50 cm⁻¹ raised to that, which understates the entropy of what is loosely bound.", "°C": [200, 300, 400], "forward": {"rev-vdW-DF2_zero_point_change_to_the_top_eV": -0.03, "rev-vdW-DF2_prefactor_over_the_top_at_300_°C_per_s": "1.0e+12", "log10_rate_constant_per_s": {"rev-vdW-DF2": [5.9, 7.0, 7.8], "r²SCAN+rVV10": [4.7, 6.0, 6.9], "optB88-vdW": [5.4, 6.6, 7.4], "RPBE": [3.0, 4.6, 5.8], "range": [2.9, 2.4, 2.0], "range_without_RPBE": [1.2, 1.0, 0.9]}}, "backward": {"rev-vdW-DF2_zero_point_change_to_the_top_eV": 0.01, "rev-vdW-DF2_prefactor_over_the_top_at_300_°C_per_s": "1.8e+12", "log10_rate_constant_per_s": {"rev-vdW-DF2": [-0.1, 2.1, 3.6], "r²SCAN+rVV10": [-0.2, 2.0, 3.5], "optB88-vdW": [0.3, 2.4, 3.8], "RPBE": [1.3, 3.2, 4.5], "range": [1.5, 1.2, 1.0], "range_without_RPBE": [0.5, 0.4, 0.3]}}, "from_the_gas": {"about": "Of an ideal gas that is trapped at every collision, and then either leaves or takes this step, on 15 sites a nm².", "collisions_per_site_and_s_at_10_Pa": [6900.0, 6300.0, 5800.0], "log10_chance_per_collision": {"rev-vdW-DF2": [-7.4, -6.7, -6.2], "r²SCAN+rVV10": [-8.5, -7.6, -6.9], "optB88-vdW": [-6.9, -6.3, -5.8], "RPBE": [-15.4, -13.3, -11.8], "range": [8.5, 7.0, 6.0], "range_without_RPBE": [1.6, 1.3, 1.1]}}}, "in_rev-vdW-DF2": {"apart": {"SiCl2F2*": "no bond to the slab", "Cl*": "Cl to 1 Si and 1 Ti", "SiClF2*": "Si to 1 Si and 1 Ti"}, "along_the_path": {"before": {"eV_against_the_top_on_the_structures_mesh": -0.54, "parting_Si2–Cl4_Å": 2.02, "bonded": "no bond to the slab"}, "top": {"eV_against_the_top_on_the_structures_mesh": 0.0, "parting_Si2–Cl4_Å": 2.26, "bonded": "Si to 1 Si; Cl to 1 Ti"}, "after": {"eV_against_the_top_on_the_structures_mesh": -0.82, "parting_Si2–Cl4_Å": 4.09, "bonded": "Si to 1 Si; Cl to 1 Si and 1 Ti"}}, "at_the_top": {"bonds_to_the_slab_Å": {"Si2–Si(s)": [2.63], "Cl4–Ti(s)": [2.63]}, "own_bonds_Å": {"F1–Si2": 1.61, "Si2–F3": 1.61, "Si2–Cl4": 2.26, "Si2–Cl5": 2.08}, "bader_charge_e": -0.41, "bader_charges_e": {"F1": -0.84, "Si2": 2.69, "F3": -0.85, "Cl4": -0.68, "Cl5": -0.72}, "work_function_eV": {"clean": 4.68, "with_it": 5.33}, "d_band_centre_of_the_bonded_atoms_when_clean_eV": 1.13, "largest_move_of_a_slab_atom_Å": 0.13, "wavenumbers_cm-1": "47i 20 30 63 73 89 139 175 208 272 297 372 497 805 840", "structure_Å": "F1 0.00 0.00 4.08; Si2 0.19 0.65 2.62; F3 1.79 0.81 2.62; Cl4 -0.79 -1.20 1.76; Cl5 -0.92 2.38 2.88; Si(s) 0.30 1.12 0.03; Ti(s) -0.94 -1.10 -0.87"}}, "notes": ["SiCl2F2* is taken as it lands from the gas, with no full bond from its Si to the slab. A form with one may be much lower, and may be the one in which it lands on another face.", "In RPBE the reactant lies above the free molecule at this structure, so that method's rates here mean little."], "run_times": ["a search for a fragment's poses with the learned potential PET-MAD (77 atoms): 387 s on 16 vCPUs (AMD EPYC).", "a search for a step's saddles with the learned potential PET-MAD (77 atoms): 1,022 s on 16 vCPUs (AMD EPYC).", "rev-vdW-DF2 search for a saddle and its ends in our DFT code, with the learned potential PET-MAD choosing the steps, 2 runs (77 atoms): 541 to 971 s each on 16 vCPUs (AMD EPYC).", "rev-vdW-DF2 relaxation of a slab in our DFT code (72 atoms): 25 s on 16 vCPUs (AMD EPYC).", "rev-vdW-DF2 single point on a slab in our DFT code, with a search for lower electronic states, 3 runs (72 to 77 atoms): 14 to 285 s each on 16 vCPUs (AMD EPYC).", "r²SCAN+rVV10 single point on a slab in our DFT code, with a search for lower electronic states, 2 runs (72 to 77 atoms): 85 to 186 s each on 16 vCPUs (AMD EPYC).", "optB88-vdW single point on a slab in our DFT code, with a search for lower electronic states, 2 runs (72 to 77 atoms): 27 to 64 s each on 16 vCPUs (AMD EPYC).", "RPBE single point on a slab in our DFT code, with a search for lower electronic states, 2 runs (72 to 77 atoms): 19 to 38 s each on 16 vCPUs (AMD EPYC).", "searches for saddles and their ends with a learned potential, and not DFT (77 atoms): 14 s on one shared H100.", "rev-vdW-DF2 force constants of an adsorbate by finite differences in our DFT code (77 atoms): 439 s on 16 vCPUs (AMD EPYC)."]}